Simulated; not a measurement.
{"material": "amorphous Si₀.₆Ho₀.₄O₁.₈ on monolayer MoTe₂", "family": "amorphous insulators on monolayer channels", "design": {"channel": "MoTe2", "host": "Si", "guest": "Ho", "share": 0.4, "nitrogen": 0}, "what": "one cell of amorphous Si₀.₆Ho₀.₄O₁.₈", "formula": "Ho16O72Si24", "method": "Quenched from the melt with the learned potential PET-MAD, which also gave the vibrations, and relaxed with its cell in r²SCAN (our DFT code). The gap with vibrations is from one snapshot, so its difference from the gap at rest is noisy. A gap is at Γ. It passes over one filled level for every 20 anions, and up to as many empty ones that are spread over fewer than ten atoms. The optical permittivity is from r²SCAN in VASP.", "check_against_measurements": {"summary": "This method failed its check, against 20 barriers for holes by photoemission on MoS₂ and WS₂ of one or more layers. A change of insulator was 1.31 eV off (root mean square), where 0.5 was allowed and predicting no change gives 1.28. The values were 1.0 eV off, and the worst, one each of TiO₂ and ZnO, 2.5 eV. Three changes of channel on silica were 0.95 eV off, against 0.57. Six conduction edges by internal photoemission were from 0.4 eV too low to 1.4 eV too high. These figures are from before hydrogen was tethered to the anions in the melt. The channel's gap, which the barrier for electrons subtracts, is unchecked, as are the density, the permittivity and the bonds.", "properties": {}}, "known_limit": "Where our DFT code holds a lanthanide's 4f shell in the core, it uses pslibrary's PAW files with an added f projector. That projector was set by agreement with VASP, so a repeat in VASP isn't wholly independent.", "caveats": ["The learned potential treated Ho as Y. DFT has Ho with its 4f shell in the core, so the edges leave out any 4f levels.", "By our own rule, a cell is partly crystallised if its cations' strongest Bragg peak is over half a perfect crystal's. Glassy ones have 0.15 to 0.4 of it, and some lie between.", "The hybrid's gaps of these glasses can miss those of real films by about 2 eV either way. Silica's is 9.9 eV against a measured 8.9 (Afanas'ev and Stesmans, 2000)."], "quench_ps": 14.1, "partly_crystallised": false, "density_g_cm3": 4.652, "optical_permittivity_zz": 2.745, "gap_ev": {"r2scan": 4.929, "hse06": 6.005, "dielectric_dependent_pbe0": 7.863, "dielectric_dependent_pbe0_with_vibrations": 7.718}, "cations": {"Ho": {"anions_around": 6.375, "median_bond_angstrom": 2.289}, "Si": {"anions_around": 4.042, "median_bond_angstrom": 1.629}}, "largest_force_left_ev_angstrom": 0.037, "structure_from_learned_potential": {"lattice_angstrom": [[11.752, 0.0, 0.0], [0.0, 11.752, 0.0], [0.0, 0.0, 11.752]], "sites_fractional": [["O", 0.8022, 0.84, 0.9006], ["O", 0.2088, 0.2426, 0.3034], ["O", 0.6878, 0.1677, 0.3522], ["Si", 0.6585, 0.7306, 0.607], ["O", 0.1343, 0.5424, 0.2111], ["Si", 0.2753, 0.0777, 0.6059], ["Si", 0.6781, 0.5311, 0.2638], ["O", 0.2781, 0.9419, 0.5601], ["Si", 0.4297, 0.042, 0.2657], ["O", 0.3744, 0.4077, 0.9176], ["O", 0.3704, 0.9778, 0.1489], ["O", 0.2127, 0.5621, 0.9919], ["O", 0.5672, 0.2524, 0.9865], ["O", 0.4457, 0.9483, 0.8138], ["O", 0.034, 0.2192, 0.1202], ["Si", 0.7279, 0.7324, 0.3848], ["Ho", 0.5452, 0.2898, 0.3629], ["Si", 0.7718, 0.156, 0.2469], ["O", 0.6032, 0.1296, 0.6588], ["Si", 0.2207, 0.6079, 0.1283], ["O", 0.7141, 0.4388, 0.1704], ["Ho", 0.6779, 0.4729, 0.5723], ["Ho", 0.1247, 0.8907, 0.6853], ["Si", 0.8928, 0.0376, 0.6215], ["O", 0.9412, 0.7169, 0.0342], ["O", 0.1872, 0.0724, 0.7127], ["O", 0.9495, 0.0164, 0.0549], ["O", 0.1822, 0.744, 0.5492], ["Ho", 0.1847, 0.9086, 0.2275], ["O", 0.0099, 0.3981, 0.401], ["O", 0.5518, 0.4923, 0.7928], ["O", 0.6516, 0.4662, 0.383], ["Ho", 0.5199, 0.1152, 0.8307], ["O", 0.4052, 0.7675, 0.513], ["O", 0.0235, 0.8782, 0.8375], ["O", 0.7734, 0.6347, 0.2893], ["Si", 0.052, 0.6972, 0.5094], ["O", 0.9918, 0.8723, 0.2216], ["Ho", 0.4105, 0.2827, 0.0867], ["O", 0.9162, 0.1408, 0.7111], ["O", 0.5568, 0.6319, 0.5722], ["Ho", 0.9747, 0.6463, 0.2087], ["O", 0.0488, 0.6462, 0.7943], ["O", 0.2896, 0.8987, 0.9645], ["O", 0.1546, 0.3865, 0.8534], ["Si", 0.8298, 0.3708, 0.1357], ["Si", 0.9857, 0.4332, 0.5286], ["Ho", 0.1565, 0.5176, 0.7116], ["Ho", 0.0849, 0.3546, 0.2329], ["O", 0.4881, 0.1593, 0.4766], ["O", 0.1688, 0.7363, 0.1204], ["O", 0.0984, 0.0384, 0.3421], ["Si", 0.5039, 0.2145, 0.6086], ["O", 0.8555, 0.4448, 0.5698], ["Si", 0.4891, 0.6768, 0.4565], ["Si", 0.6948, 0.2068, 0.0073], ["O", 0.7818, 0.8529, 0.3704], ["O", 0.3506, 0.6006, 0.1682], ["O", 0.3079, 0.0427, 0.3356], ["O", 0.7187, 0.6676, 0.0146], ["O", 0.7931, 0.8639, 0.1183], ["O", 0.0168, 0.9992, 0.5701], ["O", 0.6241, 0.857, 0.5863], ["O", 0.4609, 0.1711, 0.227], ["Si", 0.3694, 0.8444, 0.8562], ["Ho", 0.9449, 0.9355, 0.4083], ["O", 0.5645, 0.5874, 0.2094], ["O", 0.5563, 0.3376, 0.5536], ["O", 0.2575, 0.7966, 0.7866], ["O", 0.5246, 0.9731, 0.3295], ["O", 0.9324, 0.4599, 0.1457], ["Si", 0.0541, 0.116, 0.0409], ["O", 0.2161, 0.153, 0.5077], ["Ho", 0.627, 0.0187, 0.4827], ["O", 0.2335, 0.3562, 0.0746], ["Si", 0.2377, 0.4241, 0.9567], ["O", 0.8424, 0.9366, 0.7025], ["O", 0.3677, 0.1258, 0.9739], ["Si", 0.8109, 0.7672, 0.0169], ["O", 0.9781, 0.7782, 0.5919], ["O", 0.4424, 0.4039, 0.2386], ["O", 0.8464, 0.2722, 0.2338], ["O", 0.7942, 0.3062, 0.0166], ["Si", 0.8932, 0.9463, 0.1614], ["O", 0.2562, 0.8147, 0.3566], ["O", 0.855, 0.0422, 0.2562], ["Ho", 0.5951, 0.6474, 0.8814], ["O", 0.3875, 0.1344, 0.6561], ["Si", 0.4352, 0.4186, 0.7839], ["O", 0.1742, 0.045, 0.0728], ["O", 0.4229, 0.5801, 0.3842], ["O", 0.0151, 0.7215, 0.3816], ["O", 0.7546, 0.6797, 0.5137], ["O", 0.0612, 0.371, 0.6308], ["Si", 0.4417, 0.5404, 0.2508], ["Ho", 0.0798, 0.2233, 0.7498], ["Si", 0.3081, 0.0187, 0.0302], ["Ho", 0.8742, 0.0204, 0.8672], ["O", 0.0376, 0.1368, 0.9073], ["Ho", 0.8906, 0.7548, 0.7556], ["O", 0.8178, 0.0481, 0.5075], ["O", 0.4451, 0.7388, 0.8982], ["O", 0.589, 0.7307, 0.3781], ["O", 0.7034, 0.1379, 0.1282], ["O", 0.4729, 0.2894, 0.7451], ["Si", 0.2022, 0.1275, 0.3716], ["Ho", 0.1203, 0.7507, 0.9291], ["O", 0.7065, 0.6843, 0.7279], ["O", 0.7136, 0.1155, 0.9054], ["Si", 0.2839, 0.8213, 0.4866], ["O", 0.3351, 0.4773, 0.7111], ["O", 0.0522, 0.5643, 0.5479]]}, "structure_after_r2scan": {"lattice_angstrom": [[11.703, -0.067, -0.049], [-0.067, 11.352, -0.277], [-0.049, -0.277, 12.005]], "sites_fractional": [["O", 0.7979, 0.8243, 0.9008], ["O", 0.2208, 0.2576, 0.309], ["O", 0.6832, 0.1734, 0.3507], ["Si", 0.6638, 0.7372, 0.602], ["O", 0.1354, 0.5497, 0.2131], ["Si", 0.2704, 0.0889, 0.6053], ["Si", 0.677, 0.5309, 0.2584], ["O", 0.269, 0.9493, 0.5567], ["Si", 0.4279, 0.0398, 0.2624], ["O", 0.3754, 0.4038, 0.9197], ["O", 0.3637, 0.9691, 0.1488], ["O", 0.2128, 0.5634, 0.9967], ["O", 0.5685, 0.2503, 0.9838], ["O", 0.4334, 0.9474, 0.8015], ["O", 0.0343, 0.2179, 0.1279], ["Si", 0.7301, 0.7382, 0.3828], ["Ho", 0.5354, 0.2912, 0.3653], ["Si", 0.765, 0.1603, 0.2456], ["O", 0.603, 0.1286, 0.655], ["Si", 0.2207, 0.614, 0.1303], ["O", 0.7124, 0.4377, 0.1619], ["Ho", 0.6878, 0.4795, 0.5559], ["Ho", 0.1263, 0.8884, 0.6866], ["Si", 0.8861, 0.0283, 0.6291], ["O", 0.9456, 0.7164, 0.035], ["O", 0.1823, 0.0825, 0.7092], ["O", 0.9475, 0.0099, 0.0562], ["O", 0.1844, 0.7448, 0.5434], ["Ho", 0.1822, 0.9159, 0.2315], ["O", 0.016, 0.3738, 0.4046], ["O", 0.5518, 0.5038, 0.8105], ["O", 0.6522, 0.4652, 0.3743], ["Ho", 0.5214, 0.1141, 0.8225], ["O", 0.4061, 0.7807, 0.507], ["O", 0.0235, 0.8737, 0.8364], ["O", 0.7751, 0.6372, 0.287], ["Si", 0.054, 0.6907, 0.5097], ["O", 0.9888, 0.8734, 0.2266], ["Ho", 0.4145, 0.2822, 0.084], ["O", 0.91, 0.1337, 0.7239], ["O", 0.5581, 0.637, 0.5644], ["Ho", 0.9767, 0.6545, 0.2093], ["O", 0.0465, 0.6316, 0.8044], ["O", 0.2856, 0.8907, 0.9572], ["O", 0.1553, 0.3852, 0.8533], ["Si", 0.8315, 0.3704, 0.1344], ["Si", 0.9932, 0.4216, 0.5281], ["Ho", 0.1609, 0.5156, 0.7126], ["Ho", 0.0892, 0.3588, 0.2382], ["O", 0.4865, 0.1602, 0.4787], ["O", 0.1666, 0.7447, 0.1217], ["O", 0.0969, 0.0534, 0.345], ["Si", 0.5067, 0.2204, 0.6105], ["O", 0.8623, 0.4444, 0.563], ["Si", 0.4905, 0.6845, 0.4541], ["Si", 0.6936, 0.1989, 0.0073], ["O", 0.781, 0.8644, 0.371], ["O", 0.3509, 0.6077, 0.17], ["O", 0.3065, 0.0479, 0.333], ["O", 0.721, 0.6528, 0.0147], ["O", 0.7904, 0.8588, 0.1181], ["O", 0.0099, 0.9892, 0.575], ["O", 0.6269, 0.8665, 0.586], ["O", 0.4605, 0.1707, 0.2241], ["Si", 0.365, 0.8378, 0.8477], ["Ho", 0.9437, 0.9542, 0.4067], ["O", 0.5642, 0.5915, 0.2099], ["O", 0.5596, 0.3453, 0.5558], ["O", 0.2516, 0.7811, 0.7813], ["O", 0.5218, 0.9708, 0.3255], ["O", 0.9346, 0.4637, 0.1501], ["Si", 0.0526, 0.1127, 0.0431], ["O", 0.2187, 0.1672, 0.5089], ["Ho", 0.6266, 0.0215, 0.4781], ["O", 0.2359, 0.352, 0.0707], ["Si", 0.2393, 0.4214, 0.9577], ["O", 0.8388, 0.923, 0.7048], ["O", 0.3686, 0.1191, 0.979], ["Si", 0.8127, 0.7572, 0.017], ["O", 0.9869, 0.7607, 0.6077], ["O", 0.4412, 0.4034, 0.2364], ["O", 0.8431, 0.2776, 0.2342], ["O", 0.8009, 0.2957, 0.0169], ["Si", 0.8915, 0.9453, 0.1625], ["O", 0.2485, 0.8151, 0.3537], ["O", 0.8523, 0.0472, 0.2556], ["Ho", 0.6086, 0.6665, 0.8741], ["O", 0.3864, 0.1424, 0.6552], ["Si", 0.4389, 0.4239, 0.7931], ["O", 0.1715, 0.0391, 0.0734], ["O", 0.4212, 0.584, 0.3808], ["O", 0.0071, 0.7203, 0.3892], ["O", 0.7578, 0.6846, 0.5066], ["O", 0.0603, 0.3631, 0.6346], ["Si", 0.4409, 0.5446, 0.2489], ["Ho", 0.0706, 0.2258, 0.7609], ["Si", 0.3055, 0.0114, 0.0318], ["Ho", 0.8737, 0.0109, 0.8687], ["O", 0.0356, 0.1332, 0.9132], ["Ho", 0.8965, 0.7386, 0.7581], ["O", 0.815, 0.0521, 0.5171], ["O", 0.448, 0.74, 0.8924], ["O", 0.5909, 0.7375, 0.3788], ["O", 0.6977, 0.1356, 0.1276], ["O", 0.4853, 0.2943, 0.7476], ["Si", 0.2065, 0.1417, 0.3747], ["Ho", 0.1191, 0.7491, 0.9315], ["O", 0.7118, 0.6799, 0.714], ["O", 0.7088, 0.0998, 0.9065], ["Si", 0.2806, 0.8254, 0.4807], ["O", 0.3376, 0.4765, 0.7199], ["O", 0.0672, 0.5533, 0.5419]]}, "run_times": ["r²SCAN and HSE06 on the channel in our DFT code, 2 runs (3 to 12 atoms): 17 to 235 s each on 16 vCPUs (AMD EPYC, Intel Xeon).", "melt, quench and vibrations of the glass with PET-MAD, 6 runs (112 atoms): 2,403 to 2,603 s each on 4 vCPUs (AMD EPYC).", "r²SCAN relaxation of the glass in our DFT code, 6 runs (112 atoms): 119 to 552 s each on 16 vCPUs (AMD EPYC, Intel Xeon).", "levels of the glass in our DFT code, once with HSE06 and twice with dielectric-dependent PBE0, 6 runs (112 atoms): 223 to 451 s each on 16 vCPUs (AMD EPYC, Intel Xeon).", "melt and quench of the film with PET-MAD, 16 runs (166 atoms): 2,408 to 3,387 s each on 4 vCPUs (AMD EPYC).", "relaxation of the sheet on the film with PET-MAD and D3, 16 runs (202 atoms): 438 to 1,472 s each on 4 vCPUs (AMD EPYC).", "r²SCAN+rVV10 relaxation of the stack in our DFT code, 16 runs (202 atoms): 120 to 511 s each on 16 vCPUs (AMD EPYC, Intel Xeon)."]}